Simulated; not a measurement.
{"series": "on several surfaces: Si(nPr)Cl₃ binds at X–H and loses nPr as C₃H₈", "what_changes": "the surface", "about": "These values are gathered from the members' own records, and the series may have further members that aren't given here. A pair of members is compared in the methods that have both. The methods disagree on it if two put it in opposite orders, each by more than any stated margin, and it's otherwise too close to tell if one is within that margin. Signs are counted likewise. A percentage is null where the mean size is within the margin. Agreement between methods doesn't show that they're right.", "quantities": [{"quantity": "the barrier from the lowest earlier minimum on the surface to the saddle, in eV", "methods_and_checks": ["Plane-wave PAW DFT on slabs in the DFT code, with no zero-point terms. A learned potential proposed the structures, r²SCAN+rVV10 converged them, and any other method is a single point on those. This sort of step missed our check against measurements. Against 4 measured apparent activation energies, of silanes with silica's OH and of water with Al–CH₃, with zero-point terms added, r²SCAN+rVV10 was off by 0.27 eV on average (31% of their mean size), and too low in 2. On the same structures the error was 0.26 eV (30%) in HSE06-D3(BJ), 0.28 eV (33%) in rev-vdW-DF2, 0.48 eV (56%) in RPBE. Of 5 differences over 0.3 eV between those cases, r²SCAN+rVV10 had the right sign in 3, and was off by 0.45 eV (55%) on average. One reference was measured in supercritical CO₂, and one is our slope through two measured rates. No barrier of a metal precursor, or on a nitride, was checked. As a rough test of energies, one molecule's ligand exchanges in r²SCAN+rVV10 released this share of a whole cycle's measured heat, which includes the film's condensation: 72% for Al₂O₃. RPBE has no dispersion term, so can put a state that dispersion binds, as it does a large adsorbed molecule, far too high. The methods' agreement is therefore also counted without it. A value “on a cluster” is a hybrid's on the slab, corrected to the named method on a cluster that is cut from it, and so isn't independent of that hybrid's."], "members": [{"member": "amorphous SiO₂ with 4.1 OH per nm²", "note": "It lies at whichever site of one amorphous patch its own search chose, so a difference from another member can be that of their sites.", "r²SCAN+rVV10": 2.07, "CCSD(T) on a cluster": 2.31, "HSE06-D3(BJ)": 2.15, "rev-vdW-DF2": 2.06, "RPBE": 2.02, "ωB97M-V": 2.28}, {"member": "α-cristobalite SiO₂(101) with 4.9 single silanols per nm²", "r²SCAN+rVV10": 1.93, "CCSD(T) on a cluster": 2.19, "HSE06-D3(BJ)": 1.99, "rev-vdW-DF2": 1.92, "RPBE": 2.25, "ωB97M-V": 2.11}], "agreement": {"margin": 0.03, "all methods but CCSD(T) on a cluster and RPBE": {"on_each_member's_sign": {"agree": 2, "disagree": 0}, "on_each_pair's_order": {"agree": 1, "disagree": 0}}, "all methods": {"on_each_member's_sign": {"agree": 2, "disagree": 0}, "on_each_pair's_order": {"agree": 0, "disagree": 1}}, "HSE06-D3(BJ) against r²SCAN+rVV10": {"on_each_member's_sign": {"agree": 2, "disagree": 0}, "on_each_pair's_order": {"agree": 1, "disagree": 0}, "mean_difference": 0.07, "mean_absolute_difference_as_percent_of_the_mean_size": 3.5, "mean_absolute_difference_in_changes_between_members_as_percent_of_their_mean_size": 14.3}, "rev-vdW-DF2 against r²SCAN+rVV10": {"on_each_member's_sign": {"agree": 2, "disagree": 0}, "on_each_pair's_order": {"agree": 1, "disagree": 0}, "mean_difference": -0.01, "mean_absolute_difference_as_percent_of_the_mean_size": 0.5, "mean_absolute_difference_in_changes_between_members_as_percent_of_their_mean_size": 0.0}, "ωB97M-V against r²SCAN+rVV10": {"on_each_member's_sign": {"agree": 2, "disagree": 0}, "on_each_pair's_order": {"agree": 1, "disagree": 0}, "mean_difference": 0.195, "mean_absolute_difference_as_percent_of_the_mean_size": 9.7, "mean_absolute_difference_in_changes_between_members_as_percent_of_their_mean_size": 21.4}, "CCSD(T) on a cluster against r²SCAN+rVV10": {"on_each_member's_sign": {"agree": 2, "disagree": 0}, "on_each_pair's_order": {"agree": 1, "disagree": 0}, "mean_difference": 0.25, "mean_absolute_difference_as_percent_of_the_mean_size": 12.5, "mean_absolute_difference_in_changes_between_members_as_percent_of_their_mean_size": 14.3}, "RPBE against r²SCAN+rVV10": {"on_each_member's_sign": {"agree": 2, "disagree": 0}, "on_each_pair's_order": {"agree": 0, "disagree": 1}, "mean_difference": 0.135, "mean_absolute_difference_as_percent_of_the_mean_size": 9.2, "mean_absolute_difference_in_changes_between_members_as_percent_of_their_mean_size": 264.3}}}, {"quantity": "the largest rise on the whole way from the reactants to the products, any desorption included, in eV", "methods_and_checks": ["Plane-wave PAW DFT on slabs in the DFT code, with no zero-point terms. A learned potential proposed the structures, r²SCAN+rVV10 converged them, and any other method is a single point on those. This sort of step missed our check against measurements. Against 4 measured apparent activation energies, of silanes with silica's OH and of water with Al–CH₃, with zero-point terms added, r²SCAN+rVV10 was off by 0.27 eV on average (31% of their mean size), and too low in 2. On the same structures the error was 0.26 eV (30%) in HSE06-D3(BJ), 0.28 eV (33%) in rev-vdW-DF2, 0.48 eV (56%) in RPBE. Of 5 differences over 0.3 eV between those cases, r²SCAN+rVV10 had the right sign in 3, and was off by 0.45 eV (55%) on average. One reference was measured in supercritical CO₂, and one is our slope through two measured rates. No barrier of a metal precursor, or on a nitride, was checked. As a rough test of energies, one molecule's ligand exchanges in r²SCAN+rVV10 released this share of a whole cycle's measured heat, which includes the film's condensation: 72% for Al₂O₃. RPBE has no dispersion term, so can put a state that dispersion binds, as it does a large adsorbed molecule, far too high. The methods' agreement is therefore also counted without it. A value “on a cluster” is a hybrid's on the slab, corrected to the named method on a cluster that is cut from it, and so isn't independent of that hybrid's."], "members": [{"member": "amorphous SiO₂ with 4.1 OH per nm²", "note": "It lies at whichever site of one amorphous patch its own search chose, so a difference from another member can be that of their sites.", "r²SCAN+rVV10": 2.07, "CCSD(T) on a cluster": 2.31, "HSE06-D3(BJ)": 2.15, "rev-vdW-DF2": 2.06, "RPBE": 2.46, "ωB97M-V": 2.28}, {"member": "α-cristobalite SiO₂(101) with 4.9 single silanols per nm²", "r²SCAN+rVV10": 1.93, "CCSD(T) on a cluster": 2.19, "HSE06-D3(BJ)": 1.99, "rev-vdW-DF2": 1.92, "RPBE": 2.6, "ωB97M-V": 2.11}], "agreement": {"margin": 0.03, "all methods but CCSD(T) on a cluster and RPBE": {"on_each_member's_sign": {"agree": 2, "disagree": 0}, "on_each_pair's_order": {"agree": 1, "disagree": 0}}, "all methods": {"on_each_member's_sign": {"agree": 2, "disagree": 0}, "on_each_pair's_order": {"agree": 0, "disagree": 1}}, "HSE06-D3(BJ) against r²SCAN+rVV10": {"on_each_member's_sign": {"agree": 2, "disagree": 0}, "on_each_pair's_order": {"agree": 1, "disagree": 0}, "mean_difference": 0.07, "mean_absolute_difference_as_percent_of_the_mean_size": 3.5, "mean_absolute_difference_in_changes_between_members_as_percent_of_their_mean_size": 14.3}, "rev-vdW-DF2 against r²SCAN+rVV10": {"on_each_member's_sign": {"agree": 2, "disagree": 0}, "on_each_pair's_order": {"agree": 1, "disagree": 0}, "mean_difference": -0.01, "mean_absolute_difference_as_percent_of_the_mean_size": 0.5, "mean_absolute_difference_in_changes_between_members_as_percent_of_their_mean_size": 0.0}, "ωB97M-V against r²SCAN+rVV10": {"on_each_member's_sign": {"agree": 2, "disagree": 0}, "on_each_pair's_order": {"agree": 1, "disagree": 0}, "mean_difference": 0.195, "mean_absolute_difference_as_percent_of_the_mean_size": 9.7, "mean_absolute_difference_in_changes_between_members_as_percent_of_their_mean_size": 21.4}, "CCSD(T) on a cluster against r²SCAN+rVV10": {"on_each_member's_sign": {"agree": 2, "disagree": 0}, "on_each_pair's_order": {"agree": 1, "disagree": 0}, "mean_difference": 0.25, "mean_absolute_difference_as_percent_of_the_mean_size": 12.5, "mean_absolute_difference_in_changes_between_members_as_percent_of_their_mean_size": 14.3}, "RPBE against r²SCAN+rVV10": {"on_each_member's_sign": {"agree": 2, "disagree": 0}, "on_each_pair's_order": {"agree": 0, "disagree": 1}, "mean_difference": 0.53, "mean_absolute_difference_as_percent_of_the_mean_size": 26.5, "mean_absolute_difference_in_changes_between_members_as_percent_of_their_mean_size": 200.0}}}, {"quantity": "the saddle's energy from the gas, in eV", "methods_and_checks": ["Plane-wave PAW DFT on slabs in the DFT code, with no zero-point terms. A learned potential proposed the structures, r²SCAN+rVV10 converged them, and any other method is a single point on those. This sort of step missed our check against measurements. Against 4 measured apparent activation energies, of silanes with silica's OH and of water with Al–CH₃, with zero-point terms added, r²SCAN+rVV10 was off by 0.27 eV on average (31% of their mean size), and too low in 2. On the same structures the error was 0.26 eV (30%) in HSE06-D3(BJ), 0.28 eV (33%) in rev-vdW-DF2, 0.48 eV (56%) in RPBE. Of 5 differences over 0.3 eV between those cases, r²SCAN+rVV10 had the right sign in 3, and was off by 0.45 eV (55%) on average. One reference was measured in supercritical CO₂, and one is our slope through two measured rates. No barrier of a metal precursor, or on a nitride, was checked. As a rough test of energies, one molecule's ligand exchanges in r²SCAN+rVV10 released this share of a whole cycle's measured heat, which includes the film's condensation: 72% for Al₂O₃. RPBE has no dispersion term, so can put a state that dispersion binds, as it does a large adsorbed molecule, far too high. The methods' agreement is therefore also counted without it. A value “on a cluster” is a hybrid's on the slab, corrected to the named method on a cluster that is cut from it, and so isn't independent of that hybrid's."], "members": [{"member": "amorphous SiO₂ with 4.1 OH per nm²", "note": "It lies at whichever site of one amorphous patch its own search chose, so a difference from another member can be that of their sites.", "r²SCAN+rVV10": 1.27, "CCSD(T) on a cluster": 1.45, "HSE06-D3(BJ)": 1.22, "rev-vdW-DF2": 1.31, "RPBE": 2.46, "ωB97M-V": 1.41}, {"member": "α-cristobalite SiO₂(101) with 4.9 single silanols per nm²", "r²SCAN+rVV10": 1.34, "CCSD(T) on a cluster": 1.56, "HSE06-D3(BJ)": 1.32, "rev-vdW-DF2": 1.4, "RPBE": 2.6, "ωB97M-V": 1.48}], "agreement": {"margin": 0.03, "all methods but CCSD(T) on a cluster and RPBE": {"on_each_member's_sign": {"agree": 2, "disagree": 0}, "on_each_pair's_order": {"agree": 1, "disagree": 0}}, "all methods": {"on_each_member's_sign": {"agree": 2, "disagree": 0}, "on_each_pair's_order": {"agree": 1, "disagree": 0}}, "HSE06-D3(BJ) against r²SCAN+rVV10": {"on_each_member's_sign": {"agree": 2, "disagree": 0}, "on_each_pair's_order": {"agree": 1, "disagree": 0}, "mean_difference": -0.035, "mean_absolute_difference_as_percent_of_the_mean_size": 2.7, "mean_absolute_difference_in_changes_between_members_as_percent_of_their_mean_size": 42.9}, "rev-vdW-DF2 against r²SCAN+rVV10": {"on_each_member's_sign": {"agree": 2, "disagree": 0}, "on_each_pair's_order": {"agree": 1, "disagree": 0}, "mean_difference": 0.05, "mean_absolute_difference_as_percent_of_the_mean_size": 3.8, "mean_absolute_difference_in_changes_between_members_as_percent_of_their_mean_size": 28.6}, "ωB97M-V against r²SCAN+rVV10": {"on_each_member's_sign": {"agree": 2, "disagree": 0}, "on_each_pair's_order": {"agree": 1, "disagree": 0}, "mean_difference": 0.14, "mean_absolute_difference_as_percent_of_the_mean_size": 10.7, "mean_absolute_difference_in_changes_between_members_as_percent_of_their_mean_size": 0.0}, "CCSD(T) on a cluster against r²SCAN+rVV10": {"on_each_member's_sign": {"agree": 2, "disagree": 0}, "on_each_pair's_order": {"agree": 1, "disagree": 0}, "mean_difference": 0.2, "mean_absolute_difference_as_percent_of_the_mean_size": 15.3, "mean_absolute_difference_in_changes_between_members_as_percent_of_their_mean_size": 57.1}, "RPBE against r²SCAN+rVV10": {"on_each_member's_sign": {"agree": 2, "disagree": 0}, "on_each_pair's_order": {"agree": 1, "disagree": 0}, "mean_difference": 1.23, "mean_absolute_difference_as_percent_of_the_mean_size": 93.9, "mean_absolute_difference_in_changes_between_members_as_percent_of_their_mean_size": 100.0}}}, {"quantity": "the adsorption energy, in eV", "methods_and_checks": ["Plane-wave PAW DFT on slabs in the DFT code, with no zero-point terms. A learned potential proposed the structures, r²SCAN+rVV10 converged them, and any other method is a single point on those. This sort of step missed our check against measurements. Against 4 measured apparent activation energies, of silanes with silica's OH and of water with Al–CH₃, with zero-point terms added, r²SCAN+rVV10 was off by 0.27 eV on average (31% of their mean size), and too low in 2. On the same structures the error was 0.26 eV (30%) in HSE06-D3(BJ), 0.28 eV (33%) in rev-vdW-DF2, 0.48 eV (56%) in RPBE. Of 5 differences over 0.3 eV between those cases, r²SCAN+rVV10 had the right sign in 3, and was off by 0.45 eV (55%) on average. One reference was measured in supercritical CO₂, and one is our slope through two measured rates. No barrier of a metal precursor, or on a nitride, was checked. As a rough test of energies, one molecule's ligand exchanges in r²SCAN+rVV10 released this share of a whole cycle's measured heat, which includes the film's condensation: 72% for Al₂O₃. RPBE has no dispersion term, so can put a state that dispersion binds, as it does a large adsorbed molecule, far too high. The methods' agreement is therefore also counted without it. A value “on a cluster” is a hybrid's on the slab, corrected to the named method on a cluster that is cut from it, and so isn't independent of that hybrid's."], "members": [{"member": "amorphous SiO₂ with 4.1 OH per nm²", "note": "It lies at whichever site of one amorphous patch its own search chose, so a difference from another member can be that of their sites.", "r²SCAN+rVV10": -0.79, "CCSD(T) on a cluster": -0.86, "HSE06-D3(BJ)": -0.93, "rev-vdW-DF2": -0.74, "RPBE": 0.44, "ωB97M-V": -0.87}, {"member": "α-cristobalite SiO₂(101) with 4.9 single silanols per nm²", "r²SCAN+rVV10": -0.59, "CCSD(T) on a cluster": -0.63, "HSE06-D3(BJ)": -0.67, "rev-vdW-DF2": -0.51, "RPBE": 0.35, "ωB97M-V": -0.63}], "agreement": {"margin": 0.03, "all methods but CCSD(T) on a cluster and RPBE": {"on_each_member's_sign": {"agree": 2, "disagree": 0}, "on_each_pair's_order": {"agree": 1, "disagree": 0}}, "all methods": {"on_each_member's_sign": {"agree": 0, "disagree": 2}, "on_each_pair's_order": {"agree": 0, "disagree": 1}}, "HSE06-D3(BJ) against r²SCAN+rVV10": {"on_each_member's_sign": {"agree": 2, "disagree": 0}, "on_each_pair's_order": {"agree": 1, "disagree": 0}, "mean_difference": -0.11, "mean_absolute_difference_as_percent_of_the_mean_size": 15.9, "mean_absolute_difference_in_changes_between_members_as_percent_of_their_mean_size": 30.0}, "rev-vdW-DF2 against r²SCAN+rVV10": {"on_each_member's_sign": {"agree": 2, "disagree": 0}, "on_each_pair's_order": {"agree": 1, "disagree": 0}, "mean_difference": 0.065, "mean_absolute_difference_as_percent_of_the_mean_size": 9.4, "mean_absolute_difference_in_changes_between_members_as_percent_of_their_mean_size": 15.0}, "ωB97M-V against r²SCAN+rVV10": {"on_each_member's_sign": {"agree": 2, "disagree": 0}, "on_each_pair's_order": {"agree": 1, "disagree": 0}, "mean_difference": -0.06, "mean_absolute_difference_as_percent_of_the_mean_size": 8.7, "mean_absolute_difference_in_changes_between_members_as_percent_of_their_mean_size": 20.0}, "CCSD(T) on a cluster against r²SCAN+rVV10": {"on_each_member's_sign": {"agree": 2, "disagree": 0}, "on_each_pair's_order": {"agree": 1, "disagree": 0}, "mean_difference": -0.055, "mean_absolute_difference_as_percent_of_the_mean_size": 8.0, "mean_absolute_difference_in_changes_between_members_as_percent_of_their_mean_size": 15.0}, "RPBE against r²SCAN+rVV10": {"on_each_member's_sign": {"agree": 0, "disagree": 2}, "on_each_pair's_order": {"agree": 0, "disagree": 1}, "mean_difference": 1.08, "mean_absolute_difference_as_percent_of_the_mean_size": 157.2, "mean_absolute_difference_in_changes_between_members_as_percent_of_their_mean_size": 145.0}}}, {"quantity": "the reaction energy, in eV", "methods_and_checks": ["Plane-wave PAW DFT on slabs in the DFT code, with no zero-point terms. A learned potential proposed the structures, r²SCAN+rVV10 converged them, and any other method is a single point on those. This sort of step missed our check against measurements. Against 4 measured apparent activation energies, of silanes with silica's OH and of water with Al–CH₃, with zero-point terms added, r²SCAN+rVV10 was off by 0.27 eV on average (31% of their mean size), and too low in 2. On the same structures the error was 0.26 eV (30%) in HSE06-D3(BJ), 0.28 eV (33%) in rev-vdW-DF2, 0.48 eV (56%) in RPBE. Of 5 differences over 0.3 eV between those cases, r²SCAN+rVV10 had the right sign in 3, and was off by 0.45 eV (55%) on average. One reference was measured in supercritical CO₂, and one is our slope through two measured rates. No barrier of a metal precursor, or on a nitride, was checked. As a rough test of energies, one molecule's ligand exchanges in r²SCAN+rVV10 released this share of a whole cycle's measured heat, which includes the film's condensation: 72% for Al₂O₃. RPBE has no dispersion term, so can put a state that dispersion binds, as it does a large adsorbed molecule, far too high. The methods' agreement is therefore also counted without it. A value “on a cluster” is a hybrid's on the slab, corrected to the named method on a cluster that is cut from it, and so isn't independent of that hybrid's."], "members": [{"member": "amorphous SiO₂ with 4.1 OH per nm²", "note": "It lies at whichever site of one amorphous patch its own search chose, so a difference from another member can be that of their sites.", "r²SCAN+rVV10": -1.43, "CCSD(T) on a cluster": -1.48, "HSE06-D3(BJ)": -1.47, "rev-vdW-DF2": -1.3, "RPBE": -0.86, "ωB97M-V": -1.43}, {"member": "α-cristobalite SiO₂(101) with 4.9 single silanols per nm²", "note": "In RPBE another of its products lies lower.", "r²SCAN+rVV10": -1.34, "HSE06-D3(BJ)": -1.38, "rev-vdW-DF2": -1.21, "RPBE": -0.87, "ωB97M-V": -1.34}], "agreement": {"margin": 0.03, "all methods but CCSD(T) on a cluster and RPBE": {"on_each_member's_sign": {"agree": 2, "disagree": 0}, "on_each_pair's_order": {"agree": 1, "disagree": 0}}, "all methods": {"on_each_member's_sign": {"agree": 2, "disagree": 0}, "on_each_pair's_order": {"agree": 0, "disagree": 0, "too_close_to_tell": 1}}, "HSE06-D3(BJ) against r²SCAN+rVV10": {"on_each_member's_sign": {"agree": 2, "disagree": 0}, "on_each_pair's_order": {"agree": 1, "disagree": 0}, "mean_difference": -0.04, "mean_absolute_difference_as_percent_of_the_mean_size": 2.9, "mean_absolute_difference_in_changes_between_members_as_percent_of_their_mean_size": 0.0}, "rev-vdW-DF2 against r²SCAN+rVV10": {"on_each_member's_sign": {"agree": 2, "disagree": 0}, "on_each_pair's_order": {"agree": 1, "disagree": 0}, "mean_difference": 0.13, "mean_absolute_difference_as_percent_of_the_mean_size": 9.4, "mean_absolute_difference_in_changes_between_members_as_percent_of_their_mean_size": 0.0}, "ωB97M-V against r²SCAN+rVV10": {"on_each_member's_sign": {"agree": 2, "disagree": 0}, "on_each_pair's_order": {"agree": 1, "disagree": 0}, "mean_difference": 0.0, "mean_absolute_difference_as_percent_of_the_mean_size": 0.0, "mean_absolute_difference_in_changes_between_members_as_percent_of_their_mean_size": 0.0}, "RPBE against r²SCAN+rVV10": {"on_each_member's_sign": {"agree": 2, "disagree": 0}, "on_each_pair's_order": {"agree": 0, "disagree": 0, "too_close_to_tell": 1}, "mean_difference": 0.52, "mean_absolute_difference_as_percent_of_the_mean_size": 37.5, "mean_absolute_difference_in_changes_between_members_as_percent_of_their_mean_size": 111.1}}}]}